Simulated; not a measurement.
{"series": "recombinative desorption, as the site changes (reaction: C₂H₅* + H* → C₂H₆(g); crystal: InP; face: (110); cover of the other sites: none)", "what_changes": "the site", "about": "These values are gathered from the members' own records, and the series may have further members that aren't given here. A pair of members is compared in the methods that have both. The methods disagree on it if two put it in opposite orders, each by more than any stated margin, and it's otherwise too close to tell if one is within that margin. Signs are counted likewise. A percentage is null where the mean size is within the margin. Agreement between methods doesn't show that they're right.", "quantities": [{"quantity": "the barrier from the lowest earlier minimum on the surface to the saddle, in eV", "methods_and_checks": ["Plane-wave PAW DFT on slabs in the DFT code, with no zero-point terms. A learned potential proposed the structures, r²SCAN+rVV10 converged them, and any other method is a single point on those. This sort of step missed our check against measurements. Against 6 measured barriers to the desorption of H₂ from Si, Ge and diamond, and of HCl and HBr from Ge, with zero-point terms added and the lowest of our mechanisms for each, r²SCAN+rVV10 was off by 0.33 eV on average (15% of their mean size), and too high in 4. On the same structures the error was 0.34 eV (15%) in HSE06-D3(BJ), 0.43 eV (19%) in rev-vdW-DF2, 0.49 eV (21%) in RPBE. Of 8 differences over 0.3 eV between those cases, r²SCAN+rVV10 had the right sign in 8, and was off by 0.63 eV (39%) on average. Most of the references rest on desorption peaks with an assumed prefactor, and are uncertain by about 15%. The largest misses, on diamond, are each for one mechanism. RPBE has no dispersion term, so can put a state that dispersion binds, as it does a large adsorbed molecule, far too high. The methods' agreement is therefore also counted without it."], "members": [{"member": "at two bonded surface atoms (In–C₂H₅ and P–H)", "note": "Its own record lists a doubt.", "r²SCAN+rVV10": 1.69, "HSE06-D3(BJ)": 1.78, "rev-vdW-DF2": 1.64, "RPBE": 1.7, "ωB97M-V": 1.97}, {"member": "at two top atoms that face each other across a trough (In–C₂H₅ and P–H)", "r²SCAN+rVV10": 0.98, "HSE06-D3(BJ)": 1.07, "rev-vdW-DF2": 0.96, "RPBE": 1.11, "ωB97M-V": 1.36}], "agreement": {"margin": 0.03, "all methods but RPBE": {"on_each_member's_sign": {"agree": 2, "disagree": 0}, "on_each_pair's_order": {"agree": 1, "disagree": 0}}, "all methods": {"on_each_member's_sign": {"agree": 2, "disagree": 0}, "on_each_pair's_order": {"agree": 1, "disagree": 0}}, "HSE06-D3(BJ) against r²SCAN+rVV10": {"on_each_member's_sign": {"agree": 2, "disagree": 0}, "on_each_pair's_order": {"agree": 1, "disagree": 0}, "mean_difference": 0.09, "mean_absolute_difference_as_percent_of_the_mean_size": 6.7, "mean_absolute_difference_in_changes_between_members_as_percent_of_their_mean_size": 0.0}, "rev-vdW-DF2 against r²SCAN+rVV10": {"on_each_member's_sign": {"agree": 2, "disagree": 0}, "on_each_pair's_order": {"agree": 1, "disagree": 0}, "mean_difference": -0.035, "mean_absolute_difference_as_percent_of_the_mean_size": 2.6, "mean_absolute_difference_in_changes_between_members_as_percent_of_their_mean_size": 4.2}, "ωB97M-V against r²SCAN+rVV10": {"on_each_member's_sign": {"agree": 2, "disagree": 0}, "on_each_pair's_order": {"agree": 1, "disagree": 0}, "mean_difference": 0.33, "mean_absolute_difference_as_percent_of_the_mean_size": 24.7, "mean_absolute_difference_in_changes_between_members_as_percent_of_their_mean_size": 14.1}, "RPBE against r²SCAN+rVV10": {"on_each_member's_sign": {"agree": 2, "disagree": 0}, "on_each_pair's_order": {"agree": 1, "disagree": 0}, "mean_difference": 0.07, "mean_absolute_difference_as_percent_of_the_mean_size": 5.2, "mean_absolute_difference_in_changes_between_members_as_percent_of_their_mean_size": 16.9}}}, {"quantity": "the largest rise on the whole way from the reactants to the products, any desorption included, in eV", "methods_and_checks": ["Plane-wave PAW DFT on slabs in the DFT code, with no zero-point terms. A learned potential proposed the structures, r²SCAN+rVV10 converged them, and any other method is a single point on those. This sort of step missed our check against measurements. Against 6 measured barriers to the desorption of H₂ from Si, Ge and diamond, and of HCl and HBr from Ge, with zero-point terms added and the lowest of our mechanisms for each, r²SCAN+rVV10 was off by 0.33 eV on average (15% of their mean size), and too high in 4. On the same structures the error was 0.34 eV (15%) in HSE06-D3(BJ), 0.43 eV (19%) in rev-vdW-DF2, 0.49 eV (21%) in RPBE. Of 8 differences over 0.3 eV between those cases, r²SCAN+rVV10 had the right sign in 8, and was off by 0.63 eV (39%) on average. Most of the references rest on desorption peaks with an assumed prefactor, and are uncertain by about 15%. The largest misses, on diamond, are each for one mechanism. RPBE has no dispersion term, so can put a state that dispersion binds, as it does a large adsorbed molecule, far too high. The methods' agreement is therefore also counted without it."], "members": [{"member": "at two bonded surface atoms (In–C₂H₅ and P–H)", "note": "Its own record lists a doubt.", "r²SCAN+rVV10": 1.69, "HSE06-D3(BJ)": 1.78, "rev-vdW-DF2": 1.64, "RPBE": 1.7, "ωB97M-V": 1.97}, {"member": "at two top atoms that face each other across a trough (In–C₂H₅ and P–H)", "r²SCAN+rVV10": 0.98, "HSE06-D3(BJ)": 1.07, "rev-vdW-DF2": 0.96, "RPBE": 1.11, "ωB97M-V": 1.36}], "agreement": {"margin": 0.03, "all methods but RPBE": {"on_each_member's_sign": {"agree": 2, "disagree": 0}, "on_each_pair's_order": {"agree": 1, "disagree": 0}}, "all methods": {"on_each_member's_sign": {"agree": 2, "disagree": 0}, "on_each_pair's_order": {"agree": 1, "disagree": 0}}, "HSE06-D3(BJ) against r²SCAN+rVV10": {"on_each_member's_sign": {"agree": 2, "disagree": 0}, "on_each_pair's_order": {"agree": 1, "disagree": 0}, "mean_difference": 0.09, "mean_absolute_difference_as_percent_of_the_mean_size": 6.7, "mean_absolute_difference_in_changes_between_members_as_percent_of_their_mean_size": 0.0}, "rev-vdW-DF2 against r²SCAN+rVV10": {"on_each_member's_sign": {"agree": 2, "disagree": 0}, "on_each_pair's_order": {"agree": 1, "disagree": 0}, "mean_difference": -0.035, "mean_absolute_difference_as_percent_of_the_mean_size": 2.6, "mean_absolute_difference_in_changes_between_members_as_percent_of_their_mean_size": 4.2}, "ωB97M-V against r²SCAN+rVV10": {"on_each_member's_sign": {"agree": 2, "disagree": 0}, "on_each_pair's_order": {"agree": 1, "disagree": 0}, "mean_difference": 0.33, "mean_absolute_difference_as_percent_of_the_mean_size": 24.7, "mean_absolute_difference_in_changes_between_members_as_percent_of_their_mean_size": 14.1}, "RPBE against r²SCAN+rVV10": {"on_each_member's_sign": {"agree": 2, "disagree": 0}, "on_each_pair's_order": {"agree": 1, "disagree": 0}, "mean_difference": 0.07, "mean_absolute_difference_as_percent_of_the_mean_size": 5.2, "mean_absolute_difference_in_changes_between_members_as_percent_of_their_mean_size": 16.9}}}, {"quantity": "the reaction energy, in eV", "methods_and_checks": ["Plane-wave PAW DFT on slabs in the DFT code, with no zero-point terms. A learned potential proposed the structures, r²SCAN+rVV10 converged them, and any other method is a single point on those. This sort of step missed our check against measurements. Against 6 measured barriers to the desorption of H₂ from Si, Ge and diamond, and of HCl and HBr from Ge, with zero-point terms added and the lowest of our mechanisms for each, r²SCAN+rVV10 was off by 0.33 eV on average (15% of their mean size), and too high in 4. On the same structures the error was 0.34 eV (15%) in HSE06-D3(BJ), 0.43 eV (19%) in rev-vdW-DF2, 0.49 eV (21%) in RPBE. Of 8 differences over 0.3 eV between those cases, r²SCAN+rVV10 had the right sign in 8, and was off by 0.63 eV (39%) on average. Most of the references rest on desorption peaks with an assumed prefactor, and are uncertain by about 15%. The largest misses, on diamond, are each for one mechanism. RPBE has no dispersion term, so can put a state that dispersion binds, as it does a large adsorbed molecule, far too high. The methods' agreement is therefore also counted without it."], "members": [{"member": "at two bonded surface atoms (In–C₂H₅ and P–H)", "note": "Its own record lists a doubt.", "r²SCAN+rVV10": -0.1, "HSE06-D3(BJ)": -0.04, "rev-vdW-DF2": -0.16, "RPBE": -0.61, "ωB97M-V": -0.04}, {"member": "at two top atoms that face each other across a trough (In–C₂H₅ and P–H)", "r²SCAN+rVV10": -0.48, "HSE06-D3(BJ)": -0.43, "rev-vdW-DF2": -0.51, "RPBE": -0.96, "ωB97M-V": -0.46}], "agreement": {"margin": 0.03, "all methods but RPBE": {"on_each_member's_sign": {"agree": 2, "disagree": 0}, "on_each_pair's_order": {"agree": 1, "disagree": 0}}, "all methods": {"on_each_member's_sign": {"agree": 2, "disagree": 0}, "on_each_pair's_order": {"agree": 1, "disagree": 0}}, "HSE06-D3(BJ) against r²SCAN+rVV10": {"on_each_member's_sign": {"agree": 2, "disagree": 0}, "on_each_pair's_order": {"agree": 1, "disagree": 0}, "mean_difference": 0.055, "mean_absolute_difference_as_percent_of_the_mean_size": 19.0, "mean_absolute_difference_in_changes_between_members_as_percent_of_their_mean_size": 2.6}, "rev-vdW-DF2 against r²SCAN+rVV10": {"on_each_member's_sign": {"agree": 2, "disagree": 0}, "on_each_pair's_order": {"agree": 1, "disagree": 0}, "mean_difference": -0.045, "mean_absolute_difference_as_percent_of_the_mean_size": 15.5, "mean_absolute_difference_in_changes_between_members_as_percent_of_their_mean_size": 7.9}, "ωB97M-V against r²SCAN+rVV10": {"on_each_member's_sign": {"agree": 2, "disagree": 0}, "on_each_pair's_order": {"agree": 1, "disagree": 0}, "mean_difference": 0.04, "mean_absolute_difference_as_percent_of_the_mean_size": 13.8, "mean_absolute_difference_in_changes_between_members_as_percent_of_their_mean_size": 10.5}, "RPBE against r²SCAN+rVV10": {"on_each_member's_sign": {"agree": 2, "disagree": 0}, "on_each_pair's_order": {"agree": 1, "disagree": 0}, "mean_difference": -0.495, "mean_absolute_difference_as_percent_of_the_mean_size": 170.7, "mean_absolute_difference_in_changes_between_members_as_percent_of_their_mean_size": 7.9}}}]}